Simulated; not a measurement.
{"formula": "(C3H5ON2)(NO3)", "space_group": "Cc", "property": "relaxed structure and formation energy", "method": {"name": "r²SCAN+rVV10", "program": "dft", "known_error": "On molecular and organic crystals with hydrogen in our tests, none with a Hubbard U, it put 14 formation energies 0.1 eV per atom below their measured enthalpies, and made volumes 5% too small, on average. Its competing phases and elements may have used any of our builds. Put on one zero, their energies agreed within 0.13 meV per atom in nine of ten, but about one magnetic run in fifty ended in another state."}, "notes": ["The hull is built from a list of measured and predicted phases of these elements, in the same method. Most of those were relaxed by a learned potential and then loosely by DFT, which in a few left the potential's cell as it was.", "The formation energy leaves out zero-point energy, which matters with so much hydrogen, and in our tests those of compounds rich in N–H bonds lay 0.06 to 0.19 eV per atom below their measured enthalpies.", "The cohesive energy is relative to free atoms, and not to free molecules.", "An organic compound can lie far above the hull and still keep, since its bonds change only over high barriers.", "A label such as C1 counts that element's sites, in the structure's order.", "The formation energy is relative to graphite, H₂ molecules, O₂ molecules and N₂ molecules.", "Our list of phases has no other structure of this formula, so none was compared.", "In a crystal of molecules, the gap in r²SCAN+rVV10 was typically 35 to 45% narrower than by G₀W₀ in our tests."], "values": {"formation_energy_eV_per_atom": -0.264, "energy_above_hull_meV_per_atom": 532, "cohesive_energy_eV_per_atom": 4.3, "band_gap_eV": 4.04, "gap_is_direct": false, "least_direct_gap_eV": 4.08, "density_g_per_cm3": 1.82, "volume_Å3_per_atom": 8.95, "magnetic_order": "none", "dimensions_of_bonding": 0, "is_polar": true, "nearest_neighbours_Å": {"H–O": 1.02, "H–N": 1.04, "C–H": 1.07, "O–N": 1.23, "C–N": 1.33}, "neighbours": {"C1 and C2": "1 H at 1.07 to 1.08 Å, 1 C at 1.36 Å and 1 N at 1.37 Å (C–C–N 106 to 107°)", "C3": "1 H at 1.08 Å and 2 N at 1.33 Å (N–C–N 107°)", "H1": "1 N at 1.04 Å, facing 1 O at 1.74 Å (N–H···O 176°)", "H2": "1 O at 1.02 Å, facing 1 O at 1.55 Å (O–H···O 175°)", "H3, H4 and H5": "1 C at 1.07 to 1.08 Å", "O1, O2 and O4": "1 N at 1.23 to 1.27 Å", "O3": "1 H at 1.02 Å and 1 N at 1.36 Å", "N1": "1 H at 1.04 Å and 2 C at 1.33 and 1.37 Å (C–N–C 110°)", "N2": "2 C at 1.33 and 1.37 Å and 1 O at 1.36 Å", "N3": "3 O (1 at 1.23, 1 at 1.26 and 1 at 1.27 Å)"}, "lowest_mixture_of_other_formulas": [{"formula": "C3H3O3N3", "space_group": "C2/c", "share_of_atoms": 0.667, "formation_energy_eV_per_atom": -0.711, "structure_is_from": "the Materials Project"}, {"formula": "NH4HCO3", "space_group": "Pccn", "share_of_atoms": 0.333, "formation_energy_eV_per_atom": -0.965, "structure_is_from": "the Materials Project"}], "energy_above_that_mixture_meV_per_atom": 532}, "measured": ["Measured at 173 K: a = 3.622 Å, b = 17.385 Å, c = 9.026 Å and β = 90.50° (Laus and Kahlenberg, Crystals, 2012; COD 1508500). The relaxed volume is 5.5% smaller. In the measured cell, the relaxed fractional coordinates put every atom but H within 0.08 Å of its measured place, and every H within 0.26 Å. A measured place of H is often rough, above all where it was found with X-rays, which hardly see H and put it too near the atom that it is bonded to.", "Measured: volume 9.47 Å³/atom (173 K, diffraction)."], "structure": {"cell": {"a": 3.463, "b": 17.273, "c": 8.976, "beta": 89.92}, "sites": [["C", "4a", 0, 0.0817, 0], ["C", "4a", 0.0193, 0.0949, 0.8505], ["C", "4a", 0.2573, 0.1978, 0.9684], ["H", "4a", 0.1788, 0.1529, 0.1836], ["H", "4a", 0.3676, 0.1629, 0.6374], ["H", "4a", 0.3902, 0.2533, 0.9874], ["H", "4a", 0.389, 0.4675, 0.5597], ["H", "4a", 0.4368, 0.4392, 0.2559], ["O", "4a", 0.0505, 0.4046, 0.0485], ["O", "4a", 0.0816, 0.4437, 0.8192], ["O", "4a", 0.2503, 0.2044, 0.7052], ["O", "4a", 0.271, 0.1618, 0.3735], ["N", "4a", 0.1445, 0.1459, 0.0697], ["N", "4a", 0.1809, 0.1671, 0.8356], ["N", "4a", 0.4683, 0.1037, 0.4114]], "relaxed_in": "r²SCAN+rVV10", "before_relaxation": {"source": "a measured one from the Crystallography Open Database", "space_group": "Cc", "cell": {"a": 3.622, "b": 17.385, "c": 9.026, "beta": 90.5}, "sites": [["C", "4a", 0, 0.0843, 0], ["C", "4a", 0.0052, 0.0959, 0.8515], ["C", "4a", 0.2603, 0.1972, 0.9623], ["H", "4a", 0.1962, 0.154, 0.1549], ["H", "4a", 0.3362, 0.164, 0.6419], ["H", "4a", 0.3782, 0.2454, 0.9778], ["H", "4a", 0.4065, 0.4597, 0.5495], ["H", "4a", 0.4147, 0.4374, 0.2762], ["O", "4a", 0.0322, 0.4059, 0.0468], ["O", "4a", 0.0679, 0.4439, 0.8185], ["O", "4a", 0.2255, 0.2029, 0.6996], ["O", "4a", 0.2788, 0.1616, 0.3712], ["N", "4a", 0.1554, 0.148, 0.0654], ["N", "4a", 0.1692, 0.1664, 0.8337], ["N", "4a", 0.4606, 0.1031, 0.4102]]}}, "notes_on_the_results": {"notes": ["DFT reaches this structure both by itself and after a learned potential has taken the relaxation's first steps. No distortion of lower symmetry was looked for, except any that an order of spins or orbitals brings, so the crystal may be unstable against one.", "Its volume ends 6% smaller than in the measured structure from which it began. The calculation leaves out thermal and zero-point expansion.", "The strongest bonds, judged by their lengths, form separate C₃H₅ON₂ and NO₃ groups, and the shortest contact between those is H–O at 1.55 Å. Between atoms other than H it is O–O at 2.57 Å.", "No moments survive from a start with parallel spins.", "The band gap is indirect, from a point near k = (0.25, 0, 0.41) to the zone-boundary point k = (0.5, 0.5, 0.5). The least direct gap lies at the zone-boundary point k = (0.5, 0.5, 0.5). Here k is in the reciprocal axes of the conventional cell."]}, "run_times": {"relaxation_and_ground_state": ["The learned potential PET-MAD, first guess at the structure, which DFT may not use (30 atoms): 24 s on 4 vCPUs (AMD EPYC).", "r²SCAN+rVV10 single point, 2 runs (30 atoms, 40 k-points, spin-polarised): 12 to 13 s each on 16 vCPUs (AMD EPYC).", "r²SCAN+rVV10 relaxation, 4 runs (30 atoms): from 12 s (24 k-points, 8 steps) to 24 s (40 k-points, 12 steps) on 16 vCPUs (AMD EPYC), summing to 63 s.", "r²SCAN+rVV10 single point with band energies, 3 runs (30 atoms, 40 k-points): from 9 s (bands at 17 k-points) to 13 s (bands at 66 k-points) on 16 vCPUs (AMD EPYC), summing to 34 s.", "Together these used 34 vCPU-minutes."]}}